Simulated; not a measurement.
{"property": "segregation of a dopant, solute or vacancy to a planar fault", "host": "Ir", "host_structure": "fcc", "fault": "intrinsic stacking fault on (1 1 1)", "guest": "Cd on a site of Ir", "series": ["Guests on sites of Ir at the intrinsic stacking fault on (1 1 1) in fcc Ir"], "definition": "A segregation energy is that of the cell with the guest at a site, less that with it at the reference, 12.2 Å from the fault's middle. A negative one means that the fault binds the guest.", "method": "r²SCAN, with plane waves and PAW, in a fixed periodic cell of 132 sites, in which the faults lie 24 Å apart and the guest 9.4 Å from its images. The learned potential PET-MAD, which knows no charge, relaxed 15 starts, with the guest or its neighbours pushed off each site. r²SCAN relaxed every atom, from each ideal site, keeping each start's symmetry. The plane waves faded out smoothly about a cutoff of 570 eV, with Gaussian smearing of 0.2 eV, and energies are taken to zero width. It was relaxed on 4×4×1 k-points, and its energy is on 7×7×2. The DFT code's search for lower electronic states ran on each final structure, on the coarser mesh, and included magnetic ones. PBEsol and RPBE repeated the main sites as single points on r²SCAN's structures, at 330 and 330 eV. The structures were scaled by 0.996 for PBEsol and 1.011 for RPBE, which brings the pure host to that functional's own volume. There is no spin–orbit coupling, and no vibration or temperature. Neighbours are listed out to 3.32 Å, or to 1.22 times the nearest one's distance if that is more.", "known_errors": "No segregation energy has been checked directly. The changes that they imply in an intrinsic fault's energy missed their check against four measured alloys of Cu and Ag, with 5 to 10% of solute: all fell, as measured, but the median error was 75% (8 mJ/m²), and the three of Cu fell too far. Wider or longer cells, or denser k-meshes, moved the energies of ten substitutional solutes in nonmagnetic elemental metals by 0.005 eV (5%) on average, and at most by 0.02. Larger cells weren't tried in compounds. A search with three times the starts and no symmetry changed one of 13 cases drawn at random, none of them an interstitial, by over 0.01 eV. That was Ni in TiN, by 0.06, which can leave its site in several directions. A metal's expansion is an estimate, corrected by the finer mesh's stress and a guessed stiffness, and can differ by 0.05 Å from its relaxed structure's.", "segregation_energy_on_the_site_nearest_the_fault's_middle_eV": {"r2SCAN": -0.327, "PBEsol": -0.296, "RPBE": -0.281}, "agreement": "The methods agree on the sign. They span 0.046, or 15% of their mean size.", "sites": [{"height_ang": -1.12, "segregation_energy_eV": {"r2SCAN": -0.327, "PBEsol": -0.296, "RPBE": -0.281}, "r2SCAN": {"without_the_guest": {"stacking": "hexagonal", "neighbours_ang": "9 Ir at 2.718, 3 Ir at 2.741", "bader_charge_e": -0.02}, "neighbours_ang": "6 Ir at 2.766, 6 Ir at 2.774", "move_off_the_site_ang": 0.02, "bader_charge_e": 0.62, "segregation_on_the_coarser_mesh_eV": -0.351}}, {"height_ang": -3.34, "segregation_energy_eV": {"r2SCAN": -0.066, "PBEsol": -0.043, "RPBE": -0.043}, "r2SCAN": {"without_the_guest": {"stacking": "cubic", "neighbours_ang": "6 Ir at 2.715, 6 Ir at 2.719", "bader_charge_e": 0.02}, "neighbours_ang": "6 Ir at 2.757, 3 Ir at 2.769, 3 Ir at 2.776", "move_off_the_site_ang": 0.01, "bader_charge_e": 0.63, "segregation_on_the_coarser_mesh_eV": -0.07}}, {"height_ang": -5.55, "segregation_energy_eV": {"r2SCAN": 0.046}, "r2SCAN": {"without_the_guest": {"stacking": "cubic", "neighbours_ang": "3 Ir at 2.713, 9 Ir at 2.720", "bader_charge_e": 0.0}, "neighbours_ang": "6 Ir at 2.762, 6 Ir at 2.774", "move_off_the_site_ang": 0.0, "bader_charge_e": 0.62, "segregation_on_the_coarser_mesh_eV": 0.038}}, {"height_ang": -10.0, "segregation_energy_eV": {"r2SCAN": -0.009}, "r2SCAN": {"without_the_guest": {"stacking": "cubic", "neighbours_ang": "12 Ir at 2.719", "bader_charge_e": 0.0}, "neighbours_ang": "6 Ir at 2.761, 6 Ir at 2.774", "move_off_the_site_ang": 0.0, "bader_charge_e": 0.62, "segregation_on_the_coarser_mesh_eV": -0.023}}, {"height_ang": -12.22, "role": "the reference", "stands_at_eV": 0.0, "r2SCAN": {"without_the_guest": {"stacking": "cubic", "neighbours_ang": "12 Ir at 2.719", "bader_charge_e": 0.0}, "neighbours_ang": "6 Ir at 2.762, 6 Ir at 2.773", "move_off_the_site_ang": 0.0, "bader_charge_e": 0.62}}], "change_in_the_fault's_energy_for_each_percent_of_those_sites_mJ_per_m2": {"about": "It's an estimate for dilute guests spread at random, with no segregation. One part sums the energies on the 6 atomic planes of Ir nearest the fault, and is uncertain by about 1.4, from the reference alone. The other is from the clean fault's energies in the DFT code under biaxial strains of ±2%, as each per cent changes the lattice by +0.092%, taken as alike along all axes.", "r2SCAN": -18.9, "its_parts": {"from_the_sites": -17.4, "from_the_lattice": -1.5}}, "relaxation_volume_at_the_reference_from_the_cell's_pressure_r2SCAN_ang3": 3.9, "clean_fault_r2SCAN": {"energy_mJ_per_m2": 437, "expansion_along_the_normal_ang": 0.01, "volume_for_each_site_ang3": 14.22}, "perfect_crystal_r2SCAN": {"space_group": "Fm-3m (225)", "unstrained_cell_to_which_the_indices_refer": {"a_ang": 3.845, "b_ang": 3.845, "c_ang": 3.845, "alpha": 90.0, "beta": 90.0, "gamma": 90.0}, "bulk_modulus_at_fixed_shape_and_sites_GPa": 377}, "structures_r2SCAN": {"about": "The atoms are those nearest the guest, in Å from it, with z along the fault's normal.", "cell_ang": [[8.157, -4.709, 0.0], [0.0, 9.419, 0.0], [0.0, 0.0, 24.431]], "at_a_height_of_-1.12_ang": ["Cd 0.000 0.000 0.000", "Ir 1.377 2.400 -0.018", "Ir 2.766 -0.008 -0.018", "Ir -1.390 -2.392 -0.018", "Ir 1.390 -2.392 -0.018", "Ir -2.766 -0.008 -0.018", "Ir -1.377 2.400 -0.018", "Ir 1.382 0.798 -2.269", "Ir 0.000 -1.596 -2.269", "Ir -1.382 0.798 -2.269", "Ir 1.393 0.804 2.262", "Ir 0.000 -1.609 2.262", "Ir -1.393 0.804 2.262", "Ir -2.706 -1.563 2.224", "Ir 2.706 -1.563 2.224", "Ir 0.000 3.125 2.224", "Ir -2.706 -1.562 -2.228", "Ir 2.706 -1.562 -2.228", "Ir 0.000 3.124 -2.228", "Ir 0.000 0.000 4.427", "Ir 4.075 2.353 -0.017", "Ir 0.000 -4.706 -0.017", "Ir -4.075 2.353 -0.017", "Ir 1.363 -3.923 2.235", "Ir -2.716 3.142 2.235", "Ir 2.721 3.138 -2.240", "Ir 4.078 0.787 -2.240", "Ir -1.358 -3.925 -2.240", "Ir 1.358 -3.925 -2.240", "Ir -4.078 0.787 -2.240"], "at_the_reference": ["Cd 0.000 0.000 0.000", "Ir 1.381 2.392 0.000", "Ir 2.762 0.000 0.000", "Ir -1.381 -2.392 0.000", "Ir 1.381 -2.392 0.000", "Ir -2.762 0.000 0.000", "Ir -1.381 2.392 0.000", "Ir 1.383 0.798 -2.267", "Ir -1.383 -0.798 2.267", "Ir 1.383 -0.798 2.267", "Ir 0.000 -1.597 -2.267", "Ir 0.000 1.597 2.267", "Ir -1.383 0.798 -2.267", "Ir 2.708 1.563 2.213", "Ir -2.708 -1.563 -2.213", "Ir 0.000 -3.126 2.213", "Ir 2.708 -1.563 -2.213", "Ir -2.708 1.563 2.213", "Ir 0.000 3.126 -2.213", "Ir 4.078 2.355 0.000", "Ir 0.000 4.709 0.000", "Ir 4.078 -2.355 0.000", "Ir 2.722 -3.139 2.225", "Ir 1.357 -3.926 -2.225", "Ir -1.357 3.926 2.225", "Ir -2.722 3.139 -2.225", "Ir 1.361 0.786 4.448", "Ir -1.361 -0.786 -4.448", "Ir 0.000 -1.571 4.448", "Ir 1.361 -0.786 -4.448"]}, "run_times": ["r²SCAN relaxation of the perfect crystal, in the DFT code (1 atoms): 14 s on 8 vCPUs (AMD EPYC).", "r²SCAN relaxation of a fault, with single points of it and of the perfect crystal, in the DFT code, in which at least one calculation stopped for want of memory (11 atoms): 489 s on 16 vCPUs (AMD EPYC).", "a search of a guest's sites and forms on the learned potential PET-MAD (132 atoms): 78 s on 16 vCPUs (AMD EPYC).", "r²SCAN runs of the wide cell without a guest, in the DFT code, 2 runs (132 atoms): 111 to 470 s each on 16 vCPUs (AMD EPYC).", "r²SCAN relaxation and single point of a guest at one site, in the DFT code, 5 runs (132 atoms): 1,600 to 3,789 s each on 16 vCPUs (AMD EPYC, Intel Xeon).", "PBEsol search for the perfect crystal's volume, in the DFT code (1 atoms): 5 s on 8 vCPUs (AMD EPYC).", "PBEsol single points on r²SCAN's structures, in the DFT code, 3 runs (132 atoms): 321 to 697 s each on 16 vCPUs (AMD EPYC, Intel Xeon).", "RPBE search for the perfect crystal's volume, in the DFT code (1 atoms): 4 s on 8 vCPUs (AMD EPYC).", "RPBE single points on r²SCAN's structures, in the DFT code, 3 runs (132 atoms): 421 to 736 s each on 16 vCPUs (AMD EPYC)."]}